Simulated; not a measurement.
{"formula": "BeSnAs2", "space_group": "I-42d", "property": "point defect", "of": {"defect": "Sn on As's site"}, "method": {"name": "r²SCAN supercell at one k-point, searched from several starting structures in PBEsol, corrected for its size, and set against HSE06's band edges", "program": "VASP 6.6.1, with our DFT code for the band edges and the permittivity, and pydefect 0.10.1 for the correction", "known_error": "This sort of defect wasn't checked systematically, but donors' levels deeper than 0.1 eV were 0.4 eV from measured ones on average, and anion vacancies' 0.6 eV; formation energies were 0.5 eV off for Schottky and Frenkel pairs, nearly all in halides, and a like calculation of neutral oxygen vacancies was 0.8 eV off."}, "notes": ["Charges from +3 to −1 were calculated, in a supercell of 48 atoms whose images lie 10.5 Å apart. There, at one mean-value k-point, away from Γ, VASP relaxed 13 defect structures with PBEsol, and then, with r²SCAN, the best at each charge that the defect held. A relaxation stops, often at its first step in the second functional, once it is predicted to gain under 4 meV more in the first or 8 meV in the second, and that gain is counted. One that runs out of steps may have up to 50 meV left. The size correction (after Kumagai and Oba) uses a static permittivity of 13.2 to 13.3 by axis.", "The remaining notes are on the crystal's structure and ground state.", "With spin–orbit coupling a gap in r²SCAN is usually too narrow, so it needn't be nearer the real one than the gap without."], "caution": "Some of these results are doubtful; see the notes after them.", "values": {"host_band_gap_eV": 1.33, "stable_charges": [1, 0, -1], "transition_levels": [{"charges": "+1/0", "above_valence_band_eV": 0.06, "below_conduction_band_eV": 1.27}, {"charges": "0/-1", "above_valence_band_eV": 0.52, "below_conduction_band_eV": 0.82}], "formation_energy_with_fermi_level_at_valence_band_top_eV": {"+2": 2.09, "+1": 1.25, "0": 1.31, "-1": 1.82}, "formation_energy_with_fermi_level_in_mid_gap_eV": 1.16, "growth_for_these_energies": {"favours_the_defect": "most", "chemical_potentials_from_elements_at_0_K_eV": {"Sn": 0.0, "As": -0.5}, "in_equilibrium_with": ["elemental Be", "elemental Sn"]}, "opposite_growth": {"chemical_potentials_from_elements_at_0_K_eV": {"Sn": -0.29, "As": 0.0}, "in_equilibrium_with": ["elemental As", "solid BeAs₂ (structure by analogy)"], "adds_to_formation_energy_eV": 0.79}, "unpaired_electrons": {"+1": 0, "0": 1, "-1": 0}, "capture_of_a_carrier": {"charge_before": 0, "captures": "electron", "zero_phonon_line_eV": 0.82, "relaxation_energy_eV": 0.18, "mean_phonon_energy_meV": 49, "huang_rhys_factor": 3.6, "classical_barrier_to_nonradiative_capture_eV": 0.58, "emission_peak_if_radiative_eV": 0.64, "emission_width_at_300_K_eV": 0.25}}, "structure": {"cell": {"a": 5.613, "c": 11.295}, "sites": [["Be", "4a", 0, 0, 0], ["Sn", "4b", 0, 0, 0.5], ["As", "8d", 0.1974, 0.25, 0.125]], "relaxed_in": "r²SCAN", "starting_structure": "a calculated one from the Materials Project"}, "ground_state": {"method": "r²SCAN", "program": "our DFT code", "energy_above_hull_meV_per_atom": 0, "magnetic_order": "none"}, "notes_on_the_results": {"notes": ["Aligned by the mean electrostatic potential, HSE06's valence-band top lies 0.19 eV below r²SCAN's, and its conduction-band bottom 0.16 eV above r²SCAN's, whose gap is 0.98 eV with the supercell's settings. These values leave out spin–orbit coupling, which narrows the ground state's gap by 0.11 eV. Unless it is said below, a deep level stays put while those edges move, so its depth changes by that edge's shift.", "At a charge of −1, it has 2 Be at 2.39 Å and 2 Sn at 2.74 Å, where As had 2 Be at 2.28 Å and 2 Sn at 2.62 Å. At a charge of 0, with one unpaired electron and 35% of the atoms' spin on one Sn, it has 2 Be at 2.45 to 2.52 Å and 2 Sn at 2.76 Å, where As had 2 Be at 2.28 Å and 2 Sn at 2.62 Å. At a charge of +1, it has 2 Be at 2.45 to 2.77 Å and 2 Sn at 2.77 to 2.81 Å, where As had 2 Be at 2.28 Å and 2 Sn at 2.62 Å.", "At a charge of 0 the defect can capture an electron from the conduction-band bottom, which frees 0.82 eV. The atoms then move, by 1.4 amu^½ Å in mass-weighted distance, and give 0.18 eV to phonons, so the emission peaks at 0.64 eV. Of that relaxation, 0.03 eV is the correction for the cell's size, mostly for the ions' polarisation beyond it. The motion and its forces are only those within the cell. By the forces that set off that motion, the phonons' mean energy is 49 meV, and so the Huang–Rhys factor is 3.6. That makes the band 0.22 eV wide at half its height in the cold, and 0.25 eV at 300 K. The two states' parabolas cross 0.58 eV up, which is the classical barrier to capture without light. Any error in HSE06's gap passes into these energies. Stiff modes rule the phonons' mean energy, so the Huang–Rhys factor is a lower bound. In our tests in GaN, this method's emission peaks were 0.15 to 0.9 eV too low.", "Not every starting structure settled in the search for a distortion that traps a hole at a charge of −1, so a lower state at a charge of 0 may have been missed.", "These numbers aren't settled, and are only for information. With the Fermi level at the valence-band top, the formation energy came out at 2.79 eV at a charge of +3.", "At a charge of +2, where it isn't stable, the last carriers may be the band's own, which only so small a cell holds near the defect. The level (+1/0) lies inside r²SCAN's own valence band, and would leave the gap if it moved with that edge to HSE06's. The level (+1/0) lies so near the valence-band top that the charge +1 may not be stable. Only the nearest neighbours are listed, so longer bonds may be left out.", "The remaining notes are on the crystal's structure and ground state.", "At its size, the gap in r²SCAN is typically 20 to 40% too narrow, by our tests, and can be under half the real one."]}, "run_times": {"this_property": ["Our DFT code, r²SCAN single point (8 atoms, 75 k-points): 9 s on 4 vCPUs (Intel Xeon Platinum 8375C).", "Our DFT code, HSE06 single point with band energies, 2 runs (8 atoms, 75 k-points, bands at 1 k-point): 29 s each on 16 vCPUs.", "Our DFT code, r²SCAN single point with band energies (8 atoms, 5×5×5 k-mesh, bands at 4 k-points): 6 s on 4 vCPUs (AMD EPYC).", "Our DFT code, r²SCAN DFPT Γ-point phonons, permittivity and Born charges with their ground state (8 atoms, 147 k-points, 8×8×8 k-mesh for the density and further k-points of its own for the field's response): 5.8 min on 4 vCPUs (Intel Xeon Platinum 8375C).", "pydefect, finite-size charge corrections, 16 runs: 1 to 3 s each on 4 vCPUs (AMD EPYC), summing to 32 s.", "Its runs, timed or not, include those on the perfect crystal, and any on an element, but not those behind its hull of competing phases."]}}